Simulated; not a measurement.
{"formula": "KSbCl6", "space_group": "C2/c", "property": "Mössbauer parameters", "of": {"nucleus": "121Sb"}, "method": {"name": "r²SCAN+rVV10", "program": "dft", "known_error": "In our tests its isomer shifts missed 16 measured ones by 0.5 mm/s on average, and its quadrupole couplings missed 83 measured ones of various elements, three of them Sb's, by 10% in the median."}, "notes": ["The parameters are for atoms at rest. Velocities are for the γ ray of 37.13 keV. The coupling is eQVzz, for the ground level's tabulated quadrupole moment Q of −543 mb (Stone, IAEA, INDC(NDS)-0833, 2021).", "The isomer shift is against InSb, from the density at the nucleus by a straight line that is fitted to the measured shifts of 16 sites. In our tests that line put InSb itself at +0.47 mm/s, and not at zero. How well it ranks similar crystals hasn't been tested.", "Spin–orbit coupling is left out, which can move the gradients at and beside Sb. In our tests it moved some heavy elements' by next to nothing, and Bi's in Bi₂Se₃ by over half.", "The remaining notes are on the crystal's structure and ground state.", "The gap of a halide in r²SCAN+rVV10 is typically 25 to 35% too narrow, by our tests."], "caution": "The crystal's structure or ground state is in some doubt; see the notes after the results.", "values": {"sites": {"Sb": {"isomer_shift_mm_per_s": 4.71, "quadrupole_coupling_mm_per_s": 1.26, "Vzz_1e21_V_per_m2": -2.87, "asymmetry": 0.46, "Vzz_axis": "towards a neighbouring Cl"}}}, "structure": {"cell": {"a": 9.74, "b": 9.008, "c": 10.451, "beta": 90.98}, "sites": [["K", "4e", 0, 0.5242, 0.25], ["Sb", "4c", 0.25, 0.25, 0], ["Cl", "8f", 0.0188, 0.1922, 0.9422], ["Cl", "8f", 0.1962, 0.2286, 0.2223], ["Cl", "8f", 0.1938, 0.4906, 0.5025]], "relaxed_in": "r²SCAN+rVV10", "starting_structure": "a calculated one from the Alexandria database"}, "ground_state": {"method": "r²SCAN+rVV10", "program": "dft", "energy_above_hull_meV_per_atom": 0, "magnetic_order": "none"}, "notes_on_the_results": {"notes": ["By Löwdin's projections, Sb's valence shell holds 1.27 s and 2.18 p electrons, of which the p orbital along the axis of Vzz holds 0.73 electrons, and the two across it 0.72 each on average. These counts move charge from anions to cations, so they compare only between sites with like neighbours, and to about 0.03 electron. In our tests an imbalance of under 0.2 electron followed the gradient poorly. In a few test crystals an s electron was worth about −19 mm/s of shift, and a p electron +1.", "The remaining notes are on the crystal's structure and ground state.", "The crystal's relaxation moved far from the starting structure."]}, "run_times": {"this_property": ["r²SCAN+rVV10 single point with electric field gradients (16 atoms, 96 k-points): 10 s on 16 vCPUs (AMD EPYC).", "r²SCAN+rVV10 single point (16 atoms, 96 k-points): 25 s on 16 vCPUs (Intel Xeon).", "Together these used 9.3 vCPU-minutes."]}}